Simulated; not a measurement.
{"formula": "NbOCl3", "space_group": "P-42_1m", "property": "band gap", "method": {"name": "HSE06, without phonons or spin–orbit coupling, but for the values that name the coupling", "program": "dft"}, "notes": ["HSE06's band edges were sought on its k-mesh, at points where the ground state's bands lie at or near their edges, and where its own levels pointed to a narrower gap. So a place that symmetry doesn't fix is usually taken from those bands, and is only rough.", "Coordinates of k are in the reciprocal axes of the conventional cell."], "values": {"band_gap_eV": 4.07, "gap_type": "indirect", "valence_top_at": "near k = (0.5, 0.5, 0.27)", "conduction_bottom_at": "Γ", "least_direct_gap_eV": 4.14, "least_direct_gap_at": "near k = (0.4, 0.34, 0.24)", "band_gap_with_spin_orbit_eV": 4.05}, "structure": {"cell": {"a": 10.84, "c": 3.879}, "sites": [["Nb", "4e", 0.1276, 0.6276, 0.2025], ["O", "4e", 0.1154, 0.6154, 0.746], ["Cl", "4e", 0.3939, 0.8939, 0.7393], ["Cl", "8f", 0.107, 0.8363, 0.2532]], "relaxed_in": "r²SCAN+rVV10", "starting_structure": "a measured one from the Crystallography Open Database"}, "ground_state": {"method": "r²SCAN+rVV10", "program": "dft", "energy_above_hull_meV_per_atom": 0, "band_gap_eV": 3.16, "magnetic_order": "none"}, "notes_on_the_results": {"notes": ["The gap with spin–orbit coupling is HSE06's, less the 0.02 eV that the coupling takes from the gap in r²SCAN on this structure."], "on_the_method": {"known_error": "In our tests on 35 oxides of early transition metals to which it gave over 4 eV, HSE06's gap was always wider than the measured one, mostly an edge of absorption, by 1.0 eV on average."}}, "run_times": {"this_property": ["HSE06 single point with band energies (20 atoms, 12 k-points, bands at 7 k-points): 54 s on 16 vCPUs (AMD EPYC).", "r²SCAN single point, 2 runs (20 atoms): 19 s (24 k-points) and 24 s (80 k-points) on 4 vCPUs (AMD EPYC).", "r²SCAN single point with band energies, 3 runs (20 atoms, 24 k-points): from 12 s (bands at 35 k-points) to 12 s (bands at 26 k-points) on 16 vCPUs (AMD EPYC), summing to 36 s.", "r²SCAN single point with band energies (20 atoms, 24 k-points, bands at 15 k-points): 22 s on 4 vCPUs (AMD EPYC).", "r²SCAN+SOC single point with band energies (20 atoms, 24 k-points, with a search for the band edges over many further k-points): 83 s on 16 vCPUs (AMD EPYC).", "Together these used 50 vCPU-minutes.", "Of these, the runs added for a study of the band edges with spin–orbit coupling (methods run: r²SCAN, r²SCAN+SOC) used 36 vCPU-minutes.", "A calculation may also rest on runs that weren't added for it."]}}